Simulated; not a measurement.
{"formula": "Ca2YMg9", "space_group": "R-3m", "property": "orbital make-up of the electronic states", "method": {"name": "r²SCAN, with Löwdin's projections of the states", "program": "our DFT code", "known_error": "In our tests on 61 crystals, our DFT code and VASP agreed within 0.05 eV on a centre and 1 point on a share nine times in ten, but another choice of orbitals often changes a share by 10 to 60% of itself, and typically moves a centre by 0.1 eV, or by 0.3 for an early metal's d and 0.7 for a metal's p."}, "notes": ["Our DFT code projects the states on free atoms' orbitals, made orthogonal by Löwdin's method, and our own script averages over energy, so counts and shares are approximate.", "A shell's centre is the mean energy of the middle 80% of its filled states, over all its element's atoms, and its marks are the means around their 10% and 90% points. Its count includes its share of the bonds, so a formally empty shell has one too.", "Energies are from the Fermi level, and states are counted down to −17 eV. A shell may have gaps between its marks, so its centre is a mean and needn't be a level. Weight in a distant band can pull a mark far out, and the centre too.", "Densities of states are of both spins, and are converged to about 5%, except beside narrow peaks and in dips. Those at the Fermi level are averaged over about 0.1 eV, so beside a steep edge they take in its tail.", "The empty d shell of Ca is projected on for the shares, and not for the counts.", "The d shells of Ca and Y are wide enough to take in part of the neighbours' states, so their weight in the filled states and at the Fermi level can be too high."], "caution": "Some of these results are doubtful; see the notes after them.", "values": {"filled_shells": {"Y 4d": {"electrons_per_atom": 2.5, "centre_eV": -1.09, "lower_mark_eV": -3.3, "upper_mark_eV": -0.2}}, "states_at_the_fermi_level_per_eV_per_atom": 0.56, "mean_states_per_eV_per_atom_in_ranges_from_the_fermi_level": {"−1.5 to 0 eV": 0.55, "−0.3 to 0 eV": 0.65, "0 to 0.3 eV": 0.51, "0 to 1.5 eV": 0.55}, "shares_at_the_fermi_level_percent": {"Y 4d": 23, "Ca 3d": 22, "the rest": 55}, "states_at_the_fermi_level_per_eV_per_atom_of_its_element": {"Ca 3d": 0.76, "Y 4d": 1.56}}, "structure": {"cell": {"a": 6.109, "c": 29.507}, "sites": [["Ca", "6c", 0, 0, 0.1415], ["Y", "3a", 0, 0, 0], ["Mg", "3b", 0, 0, 0.5], ["Mg", "6c", 0, 0, 0.3336], ["Mg", "18h", 0.1654, 0.8346, 0.2511]], "relaxed_in": "r²SCAN", "starting_structure": "a calculated one from the Alexandria database"}, "ground_state": {"method": "r²SCAN", "program": "our DFT code", "energy_above_hull_meV_per_atom": 35, "magnetic_order": "none"}, "notes_on_the_results": {"notes": ["Within 1.5 eV of the Fermi level the density of states, per eV and atom and averaged over about 0.1 eV, is highest (0.85) at +0.70 eV. It stays above half of that from −1.43 to +0.93 eV. Within 1.5 eV of the Fermi level it is lowest (0.34) at the lower end of that range.", "The rest of the states lies in shells that aren't named, such as most elements' outer s, or in no orbital, as between the atoms. At the Fermi level it is so large that the named shells are a poor description. Most metals' empty p shells aren't projected on, so their neighbours' counts and shares take in part of that weight."]}, "run_times": {"this_property": ["Our DFT code, r²SCAN single point with density of states, 2 runs (12 atoms, 7×7×7 k-mesh, 13×13×13 k-mesh for the density of states): 29 s each on 16 vCPUs (AMD EPYC).", "Of these, the runs added for the analysis of the shells (methods run: r²SCAN) used 7.7 vCPU-minutes.", "Of these, the runs added for the analysis of the Fermi level (methods run: r²SCAN) used 7.7 vCPU-minutes.", "A calculation may also rest on runs that weren't added for it."]}}